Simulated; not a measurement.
{"formula": "SrMg2(AsO4)2", "space_group": "P-1", "property": "electric field gradients and quadrupole couplings", "method": {"name": "r²SCAN", "program": "dft", "known_error": "In our tests on 74 crystals, 83 quadrupole couplings of various elements lay typically 10% from the measured ones, and within 25% four times in five, though small ones can be far off."}, "notes": ["The gradients are for atoms at rest. Vzz is the tensor's principal value of largest size. A coupling is the size of eQVzz/h, for the isotope's tabulated quadrupole moment Q (Stone, IAEA, INDC(NDS)-0833, 2021). A site's number counts its element's sites in the structure's order.", "The remaining notes are on the crystal's structure and ground state.", "The gap in r²SCAN is typically 20 to 30% too narrow, by our tests."], "caution": "Some of these results are doubtful; see the notes after them.", "structure": {"cell": {"a": 5.64, "b": 7.094, "c": 9.41, "alpha": 111.51, "beta": 100.95, "gamma": 98.58}, "sites": [["Sr", "2i", 0.2487, 0.2, 0.447], ["Mg", "2i", 0.1358, 0.8567, 0.0582], ["Mg", "2i", 0.4812, 0.3876, 0.1606], ["As", "2i", 0.103, 0.5779, 0.2579], ["As", "2i", 0.3455, 0.0238, 0.8019], ["O", "2i", 0.105, 0.9461, 0.8685], ["O", "2i", 0.1218, 0.399, 0.0833], ["O", "2i", 0.1562, 0.8178, 0.2614], ["O", "2i", 0.1706, 0.475, 0.7004], ["O", "2i", 0.2385, 0.9913, 0.6152], ["O", "2i", 0.3472, 0.5448, 0.3758], ["O", "2i", 0.4383, 0.1215, 0.1931], ["O", "2i", 0.4782, 0.7379, 0.0623]], "relaxed_in": "r²SCAN", "starting_structure": "a guess, made by putting other elements into another crystal's structure, and relaxing or resizing it with learned potentials"}, "values": {"sites": {"Sr": {"Vzz_1e21_V_per_m2": 7.32, "asymmetry": 0.75, "isotope": "87Sr", "quadrupole_coupling_size_MHz": 54.0, "highest_NQR_line_MHz": 8.57}, "Mg1": {"Vzz_1e21_V_per_m2": 1.6, "asymmetry": 0.37, "isotope": "25Mg", "quadrupole_coupling_size_MHz": 7.69, "highest_NQR_line_MHz": 2.25}, "Mg2": {"Vzz_1e21_V_per_m2": -1.48, "asymmetry": 0.87, "isotope": "25Mg", "quadrupole_coupling_size_MHz": 7.11, "highest_NQR_line_MHz": 1.92}, "As1": {"Vzz_1e21_V_per_m2": 4.8, "asymmetry": 0.53, "Vzz_axis": "at 90° to its shortest bond (to O)", "isotope": "75As", "quadrupole_coupling_size_MHz": 36.1, "highest_NQR_line_MHz": 18.9}, "As2": {"Vzz_1e21_V_per_m2": -7.16, "asymmetry": 0.43, "Vzz_axis": "towards a neighbouring O", "isotope": "75As", "quadrupole_coupling_size_MHz": 53.8, "highest_NQR_line_MHz": 27.7}, "O1": {"Vzz_1e21_V_per_m2": 12.3, "asymmetry": 0.11, "isotope": "17O", "quadrupole_coupling_size_MHz": 7.59, "highest_NQR_line_MHz": 2.27}, "O2": {"Vzz_1e21_V_per_m2": 12.5, "asymmetry": 0.37, "isotope": "17O", "quadrupole_coupling_size_MHz": 7.71, "highest_NQR_line_MHz": 2.26}, "O3": {"Vzz_1e21_V_per_m2": 13.2, "asymmetry": 0.22, "isotope": "17O", "quadrupole_coupling_size_MHz": 8.17, "highest_NQR_line_MHz": 2.43}, "O4": {"Vzz_1e21_V_per_m2": 12.7, "asymmetry": 0.27, "isotope": "17O", "quadrupole_coupling_size_MHz": 7.85, "highest_NQR_line_MHz": 2.32}, "O5": {"Vzz_1e21_V_per_m2": 13.5, "asymmetry": 0.18, "isotope": "17O", "quadrupole_coupling_size_MHz": 8.37, "highest_NQR_line_MHz": 2.49}, "O6": {"Vzz_1e21_V_per_m2": 11.8, "asymmetry": 0.21, "isotope": "17O", "quadrupole_coupling_size_MHz": 7.33, "highest_NQR_line_MHz": 2.18}, "O7": {"Vzz_1e21_V_per_m2": 11.6, "asymmetry": 0.18, "isotope": "17O", "quadrupole_coupling_size_MHz": 7.2, "highest_NQR_line_MHz": 2.15}, "O8": {"Vzz_1e21_V_per_m2": 12.6, "asymmetry": 0.12, "isotope": "17O", "quadrupole_coupling_size_MHz": 7.81, "highest_NQR_line_MHz": 2.34}}}, "ground_state": {"method": "r²SCAN", "program": "dft", "energy_above_hull_meV_per_atom": 0, "magnetic_order": "none"}, "notes_on_the_results": {"notes": ["By Löwdin's projections, As1's p orbital along the axis of Vzz holds 0.66 electrons, and the two across it 0.68 each on average; As2's p orbital along the axis of Vzz holds 0.68 electrons, and the two across it 0.67 each on average. These counts move charge from anions to cations, so they compare only between sites with like neighbours, and to about 0.03 electron. In our tests an imbalance of under 0.2 electron followed the gradient poorly.", "Where the asymmetry is near 1, Vzz's sign and axis say little."]}, "run_times": {"this_property": ["r²SCAN single point with electric field gradients (26 atoms, 140 k-points): 18 s on 16 vCPUs (AMD EPYC).", "r²SCAN single point (26 atoms, 140 k-points): 21 s on 16 vCPUs (AMD EPYC).", "Together these used 10 vCPU-minutes."]}}